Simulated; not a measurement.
{"formula": "RbK2NpCl6", "space_group": "P2_1/c", "property": "relaxed structure and formation energy", "method": {"name": "r²SCAN+U (U = 1 eV on Np)", "program": "dft", "known_error": "On 18 oxides and halides of Np and Pu in our tests, each left out of the fit of its elements' energies, it missed measured formation enthalpies by 0.04 eV per atom on average, but, partly against estimated enthalpies, it put some halides 0.05 to 0.27 too low."}, "notes": ["A learned potential took the relaxation's first steps, and DFT finished it. No distortion of lower symmetry was looked for, except any that an order of spins or orbitals brings, so the crystal may be unstable against one.", "The values with spin–orbit coupling rest on a further run, with no atom moved and the spins started along c. All the others leave it out.", "The hull is built from a list of measured and predicted phases of these elements, in the same method. Most of those were relaxed by a learned potential and then loosely by DFT, which in a few left the potential's cell as it was.", "The energies of the metals with a U, and of O₂, F₂ and Cl₂, each have a shift that is fitted to measured formation enthalpies.", "In our tests on halides, partly against estimated enthalpies, the method favoured trivalent Np too much, by up to 0.25 eV per atom, which bears on the energy above the hull.", "A label such as Cl1 counts that element's sites, in the structure's order.", "The formation energy is relative to bcc Rb, bcc K, Np's fitted energy and Cl₂'s fitted energy.", "Our list of phases has no other structure of this formula, so none was compared.", "The moments on neptunium are the spins alone, without the orbital moment, which opposes the spin and is usually as large or larger. The real moments on neptunium, and their order, may be quite different, or they may vanish.", "Neptunium has no stable isotope, so this crystal is radioactive.", "The formation energy isn't corrected for spin–orbit coupling.", "In our tests on NpO₂ and PuO₂, the gap in r²SCAN+U was 0.9 to 1.4 eV too narrow (against the measured gaps in McCleskey et al., J. Appl. Phys. 113, 013515, 2013).", "r²SCAN+U can choose the wrong magnetic order, or give one to a crystal that really has none."], "caution": "Some of these results are doubtful; see the notes after them.", "structure": {"cell": {"a": 7.539, "b": 8.208, "c": 13.496, "beta": 126.42}, "sites": [["Rb", "2a", 0, 0, 0], ["K", "4e", 0.271, 0.0773, 0.7396], ["Np", "2d", 0.5, 0, 0.5], ["Cl", "4e", 0.1225, 0.0802, 0.2714], ["Cl", "4e", 0.2685, 0.6735, 0.0621], ["Cl", "4e", 0.4305, 0.222, 0.0893]], "relaxed_in": "r²SCAN+U (U = 1 eV on Np)", "before_relaxation": {"source": "a calculated one from the Alexandria database", "space_group": "P2_1/c", "cell": {"a": 7.669, "b": 8.167, "c": 13.512, "beta": 124.4}, "sites": [["Rb", "2a", 0, 0, 0], ["K", "4e", 0.2795, 0.0747, 0.7494], ["Np", "2d", 0.5, 0, 0.5], ["Cl", "4e", 0.1354, 0.0689, 0.2788], ["Cl", "4e", 0.2905, 0.6798, 0.0721], ["Cl", "4e", 0.4198, 0.2208, 0.0819]]}}, "values": {"formation_energy_eV_per_atom": -2.32, "energy_above_hull_meV_per_atom": 38, "band_gap_eV": 2.86, "gap_is_direct": true, "least_direct_gap_eV": 2.86, "density_g_per_cm3": 3.03, "volume_Å3_per_atom": 33.6, "magnetic_order": "ferromagnetic", "kind_of_order_is_decided_in_this_method": false, "net_moment_μB_per_formula_unit": 4.0, "band_gap_with_spin_orbit_eV": 2.8, "dimensions_of_bonding": 3, "is_polar": false, "nearest_neighbours_Å": {"Np–Cl": 2.74, "K–Cl": 3.15, "Rb–Cl": 3.16}, "neighbours": {"Rb": "6 Cl (2 at 3.16 and 4 at 3.27 Å) [RbCl₆ octahedron, angles 81 to 99°]", "K": "7 Cl at 3.15 to 3.75 Å [1 more Cl at 4.29 Å]", "Np": "6 Cl (2 at 2.74, 2 at 2.76 and 2 at 2.77 Å) [NpCl₆ octahedron]", "Cl1": "1 Np at 2.76 Å, 2 K at 3.15 and 3.16 Å and 1 Rb at 3.27 Å", "Cl2": "1 Np at 2.74 Å, 3 K (1 at 3.15, 1 at 3.52 and 1 at 3.75 Å) and 1 Rb at 3.16 Å", "Cl3": "1 Np at 2.77 Å, 2 K at 3.20 and 3.34 Å and 1 Rb at 3.27 Å"}, "lowest_mixture_of_other_formulas": [{"formula": "K2NpCl5", "space_group": "Pnma", "share_of_atoms": 0.4, "formation_energy_eV_per_atom": -2.386, "structure_is_by_analogy": true}, {"formula": "Rb2NpCl5", "space_group": "Pnma", "share_of_atoms": 0.4, "formation_energy_eV_per_atom": -2.394, "structure_is_by_analogy": true}, {"formula": "KCl", "space_group": "Fm-3m", "share_of_atoms": 0.2, "formation_energy_eV_per_atom": -2.226, "structure_is_from": "the Materials Project"}], "energy_above_that_mixture_meV_per_atom": 38}, "notes_on_the_results": {"notes": ["The magnetic order is undecided, since the lowest states are too close to rank with confidence. The spins lie 7.5 Å or more apart and hardly couple, so they would be paramagnetic at all but the lowest temperatures.", "Occupations of the f shells' natural orbitals, out of 1 for each spin, with U = 1 eV on Np: Np, majority 1.00 × 4, 0.04, 0.03, 0.01 and minority 0.04, 0.03 × 2, 0.01 × 3, 0.00. These 5f orbitals are found without spin–orbit coupling, which would mix them, so the real states are combinations of them.", "The electrons with a U may settle in several states, and this is the lowest that a search found in this cell.", "The band gap is direct, at Γ. Both edges of the gap belong to the majority spin. The conduction bands are as low at the zone-boundary point k = (0.5, 0, −1), to within 0.01 eV. Here k is in the reciprocal axes of the conventional cell."]}, "run_times": {"relaxation_and_ground_state": ["The learned potential PET-OMat, first guess at the structure, which DFT may not use (20 atoms): 8 s on 4 vCPUs (Intel Xeon).", "r²SCAN+U single point, 9 runs (spin-polarised): from 10 s (20 atoms, 12 k-points, light settings) to 3.0 min (20 atoms, 60 k-points) on 16 vCPUs, summing to 10 min.", "r²SCAN+U single point, 6 runs (20 atoms, spin-polarised, light settings): from 45 s (12 k-points) to 2.2 min (18 k-points) on 4 vCPUs (Intel Xeon), summing to 8.3 min.", "r²SCAN+U search for the lowest filling of the orbitals, 2 runs (20 atoms, 4 k-points, spin-polarised, light settings): 2.0 to 6.6 min each on 4 vCPUs (Intel Xeon).", "r²SCAN+U relaxation (20 atoms, 18 k-points, spin-polarised, 13 steps): 9.7 min on 16 vCPUs (Intel Xeon).", "r²SCAN+U single point with band energies, 3 runs (20 atoms, spin-polarised): from 34 s (12 k-points, bands at 15 k-points) to 3.9 min (60 k-points, bands at 70 k-points) on 16 vCPUs (Intel Xeon), summing to 5.6 min.", "r²SCAN+U+SOC single point with band energies (20 atoms, 12 k-points, bands at 15 k-points): 17 min on 16 vCPUs (Intel Xeon).", "Together these used 12 vCPU-hours."]}}